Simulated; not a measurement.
{"formula": "Ir4SnBi12", "space_group": "Im-3", "property": "optical response and colour of a metal", "method": {"name": "r²SCAN+rVV10", "program": "dft", "known_error": "In our tests on 21 metals, its reflectance near 633 nm missed the measured one by 4 percentage points in the median, but by 19 to 28 in copper, TiN and AuAl₂, and in an earlier test by 38 in VN."}, "notes": ["The spectrum is that of independent particles, without local fields or spin–orbit coupling. The free electrons' damping isn't calculated, but taken as 0.1 eV. The transitions between bands are smeared by 0.1 eV, and their lifetimes, which would smooth peaks and dips, are left out.", "A reflectance is a flat surface's at normal incidence, and the colour is that of its mirror reflection in daylight. They and ε are means over polarisations. The film is free-standing and has that mean ε, and the sunlight is AM1.5G. The sphere is far smaller than the wavelength, and a value for a range is a mean over photon energy.", "The lowest plasmon is taken as the first energy at which ε₁ rises through zero with an ε₂ under 2, or under 5 if that zero is sharp. The strongest peak of energy loss can lie far higher. Over 8 eV ε₁ often grazes zero, so the plasmon can be many eV wide, and another zero could have counted. Its energy hasn't been tested against measurement."], "values": {"unscreened_plasma_energy_of_free_electrons_eV": 3.07, "lowest_plasmon_eV": 14.38, "interband_onset_eV": null, "reflectance_percent": {"450 nm": 60, "550 nm": 57, "633 nm": 60, "650 nm": 60}, "permittivity_at_633_nm": {"ε1": 1.2, "ε2": 31}, "interband_ε2": {"0.5 eV": 33, "0.75 eV": 30, "1 eV": 31, "1.25 eV": 32, "1.5 eV": 39, "2 eV": 30, "3 eV": 20, "5 eV": 8.5}, "colour_CIELAB": {"L*": 81, "a*": 1, "b*": -2, "C*": 2}, "sunlight_absorbed_by_an_opaque_piece_percent": 41, "daylight_through_a_10_nm_film_percent": 15, "absorption_of_a_small_sphere_in_water_um2_per_um3": {"400 to 700 nm": 10, "700 to 1350 nm": 3.0}, "mean_interband_ε2_from_800_to_2500_nm": 32}, "structure": {"cell": {"a": 9.731}, "sites": [["Ir", "8c", 0.25, 0.25, 0.25], ["Sn", "2a", 0, 0, 0], ["Bi", "24g", 0, 0.1562, 0.3329]], "relaxed_in": "r²SCAN+rVV10", "starting_structure": "a calculated one from the Alexandria database"}, "ground_state": {"method": "r²SCAN+rVV10", "program": "dft", "energy_above_hull_meV_per_atom": 57, "magnetic_order": "none"}, "notes_on_the_results": {"notes": ["The mean ε₁ first rises through zero at 0.56 eV, but with an ε₂ of 35 that is too damped to count as a plasmon. The lowest zero that is sharp, or has little loss, is the plasmon at 14.38 eV.", "Up to 8 eV, the mean ε₂ of the transitions between bands has a local peak of 42 at 1.6 eV. It is already over 1 at 0.3 eV, the lowest energy that is looked at, so no onset is given. A clear window, in which it stays under 1 just above the plasmon, is looked for only where the plasmon lies under 5 eV.", "The absorption of a small sphere of it in water has no strong, clear peak between 0.5 and 5 eV, but rises to 59 μm² per μm³ by 5 eV. The sphere's plasmon needs ε₁ near −3.5 and a small ε₂."]}, "run_times": {"this_property": ["r²SCAN+rVV10 single point with independent-particle optics (17 atoms, 5×5×5 k-mesh, 279 bands, k·p interpolation between the k-points): 3.2 min on 4 vCPUs (Intel Xeon)."]}}